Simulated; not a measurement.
{"series": "On surfaces of ZrF₄, a metal atom takes 4 CH₃ in exchange for the surface's halide", "what_changes": "the face or the site", "about": "These values are gathered from the members' own records, and the series may have further members that aren't given here. A pair of members is compared in the methods that have both. The methods disagree on it if two put it in opposite orders, each by more than any stated margin, and it's otherwise too close to tell if one is within that margin. Signs are counted likewise. A percentage is null where the mean size is within the margin. Agreement between methods doesn't show that they're right.", "quantities": [{"quantity": "the energy to take up the last ligand from its acid, in eV", "methods_and_checks": ["A model of a step in thermal atomic layer etching. Materials and reagents are varied systematically, so this pair needn't be a known or workable etch. Each value is the energy of its equation's right side less the left, so a large positive one is a very unfavourable step. What isn't in square brackets is a gas. Each gas is the one written molecule, though some would condense or form dimers, as those of Al and Ga do strongly. Plane-wave PAW DFT, with no zero-point terms. Learned potentials proposed the structures, r²SCAN+rVV10 converged them, and any other method is a single point on those. RPBE has no dispersion term, so can put a state that dispersion binds, as it does a large adsorbed molecule, far too high. This sort missed our check against the temperatures at which chlorosilanes and TiCl₄ begin to etch fluoride powders, which tests only an order. Over 17 cases, the energy of an atom's whole removal from one flat face in r²SCAN+rVV10 put 28 of 38 like pairs (74%) in the measured order, where the mark was 75% and chance gives 50%. Those cases rest on seven slabs, and no other ligand or sort of surface was tested. With two or more ligands on the atom, one search alone can miss a far lower form. "], "members": [{"member": "amorphous ZrF₄", "note": "[Zr with 3 CH₃] + CH₄ → [Zr with 4 CH₃] + HF. With 3 CH₃, a form with a ligand on a neighbouring atom may lie lower. With 4 CH₃, a form with a ligand on a neighbouring atom may lie lower. With 4 CH₃, a ligand is mainly bonded to a neighbouring Zr atom. Its own record lists a doubt.", "r²SCAN+rVV10": 3.1, "HSE06-D3(BJ)": 2.93, "rev-vdW-DF2": 3.01, "RPBE": 3.22, "ωB97M-V": 3.11}, {"member": "β-ZrF₄(-111)", "note": "[Zr with 3 CH₃] + CH₄ → [Zr with 4 CH₃] + HF. With 3 CH₃, a form with a ligand on a neighbouring atom may lie lower. With 3 CH₃, a ligand is mainly bonded to a neighbouring Zr atom. With 4 CH₃, a form with a ligand on a neighbouring atom may lie lower.", "r²SCAN+rVV10": 3.19, "HSE06-D3(BJ)": 3.03, "rev-vdW-DF2": 3.09, "ωB97M-V": 3.2}, {"member": "β-ZrF₄(100)", "note": "[Zr with 3 CH₃] + CH₄ → [Zr with 4 CH₃] + HF. With 3 CH₃, a form with a ligand on a neighbouring atom may lie lower. With 3 CH₃, a ligand is mainly bonded to a neighbouring Zr atom. With 4 CH₃, a form with a ligand on a neighbouring atom may lie lower. With 4 CH₃, 1 CH₃ lies under the surface, and no way there was calculated. So that state's energy isn't that of binding on top.", "r²SCAN+rVV10": 3.01, "HSE06-D3(BJ)": 2.88, "rev-vdW-DF2": 2.93, "RPBE": 3.23, "ωB97M-V": 3.01}, {"member": "β-ZrF₄(100) with one added ZrF₄ unit", "note": "[Zr with 3 CH₃] + CH₄ → [Zr with 4 CH₃] + HF. It starts from a rebuilt surface, 0.06 eV below the prepared one in r²SCAN+rVV10, in which the Zr atom has 6 F as neighbours. HSE06-D3(BJ), rev-vdW-DF2 and above all RPBE put the prepared surface below the rebuilt one, which shifts their values wherever only one side is rebuilt. With 3 CH₃, a form with a ligand on a neighbouring atom may lie lower. With 4 CH₃, a form with a ligand on a neighbouring atom may lie lower. With 4 CH₃, the Zr atom has moved 2.1 Å from its place in the rebuilt surface.", "r²SCAN+rVV10": 2.78, "HSE06-D3(BJ)": 2.78, "rev-vdW-DF2": 2.84, "ωB97M-V": 2.8}]}, {"quantity": "the energy for the atom to leave with its ligands, in eV", "methods_and_checks": ["A model of a step in thermal atomic layer etching. Materials and reagents are varied systematically, so this pair needn't be a known or workable etch. Each value is the energy of its equation's right side less the left, so a large positive one is a very unfavourable step. What isn't in square brackets is a gas. Each gas is the one written molecule, though some would condense or form dimers, as those of Al and Ga do strongly. Plane-wave PAW DFT, with no zero-point terms. Learned potentials proposed the structures, r²SCAN+rVV10 converged them, and any other method is a single point on those. RPBE has no dispersion term, so can put a state that dispersion binds, as it does a large adsorbed molecule, far too high. This sort missed our check against the temperatures at which chlorosilanes and TiCl₄ begin to etch fluoride powders, which tests only an order. Over 17 cases, the energy of an atom's whole removal from one flat face in r²SCAN+rVV10 put 28 of 38 like pairs (74%) in the measured order, where the mark was 75% and chance gives 50%. Those cases rest on seven slabs, and no other ligand or sort of surface was tested. With two or more ligands on the atom, one search alone can miss a far lower form. "], "members": [{"member": "amorphous ZrF₄", "note": "[Zr with 4 CH₃] → [vacancy] + Zr(CH₃)₄. With 4 CH₃, a form with a ligand on a neighbouring atom may lie lower. With 4 CH₃, a ligand is mainly bonded to a neighbouring Zr atom. Its own record lists a doubt.", "r²SCAN+rVV10": 1.9, "HSE06-D3(BJ)": 1.9, "rev-vdW-DF2": 1.47, "RPBE": -0.08, "ωB97M-V": 1.82}, {"member": "β-ZrF₄(-111)", "note": "[Zr with 4 CH₃] → [vacancy] + Zr(CH₃)₄. With 4 CH₃, a form with a ligand on a neighbouring atom may lie lower.", "r²SCAN+rVV10": 1.39, "HSE06-D3(BJ)": 1.23, "rev-vdW-DF2": 0.78, "ωB97M-V": 1.31}, {"member": "β-ZrF₄(100)", "note": "[Zr with 4 CH₃] → [vacancy] + Zr(CH₃)₄. With 4 CH₃, a form with a ligand on a neighbouring atom may lie lower. With 4 CH₃, 1 CH₃ lies under the surface, and no way there was calculated. So that state's energy isn't that of binding on top.", "r²SCAN+rVV10": 2.28, "HSE06-D3(BJ)": 2.04, "rev-vdW-DF2": 1.47, "RPBE": -1.18, "ωB97M-V": 2.36}, {"member": "β-ZrF₄(100) with one added ZrF₄ unit", "note": "[Zr with 4 CH₃] → [vacancy] + Zr(CH₃)₄. It starts from a rebuilt surface, 0.06 eV below the prepared one in r²SCAN+rVV10, in which the Zr atom has 6 F as neighbours. HSE06-D3(BJ), rev-vdW-DF2 and above all RPBE put the prepared surface below the rebuilt one, which shifts their values wherever only one side is rebuilt. With 4 CH₃, a form with a ligand on a neighbouring atom may lie lower. With 4 CH₃, the Zr atom has moved 2.1 Å from its place in the rebuilt surface.", "r²SCAN+rVV10": 1.53, "HSE06-D3(BJ)": 1.31, "rev-vdW-DF2": 0.98, "ωB97M-V": 1.47}]}, {"quantity": "the energy of the whole removal from this site, in eV", "methods_and_checks": ["A model of a step in thermal atomic layer etching. Materials and reagents are varied systematically, so this pair needn't be a known or workable etch. Each value is the energy of its equation's right side less the left, so a large positive one is a very unfavourable step. What isn't in square brackets is a gas. Each gas is the one written molecule, though some would condense or form dimers, as those of Al and Ga do strongly. Plane-wave PAW DFT, with no zero-point terms. Learned potentials proposed the structures, r²SCAN+rVV10 converged them, and any other method is a single point on those. RPBE has no dispersion term, so can put a state that dispersion binds, as it does a large adsorbed molecule, far too high. This sort missed our check against the temperatures at which chlorosilanes and TiCl₄ begin to etch fluoride powders, which tests only an order. Over 17 cases, the energy of an atom's whole removal from one flat face in r²SCAN+rVV10 put 28 of 38 like pairs (74%) in the measured order, where the mark was 75% and chance gives 50%. Those cases rest on seven slabs, and no other ligand or sort of surface was tested. With two or more ligands on the atom, one search alone can miss a far lower form. "], "members": [{"member": "amorphous ZrF₄", "note": "[surface] + 4 CH₄ → [vacancy] + Zr(CH₃)₄ + 4 HF. Its own record lists a doubt.", "r²SCAN+rVV10": 12.98, "HSE06-D3(BJ)": 12.25, "rev-vdW-DF2": 12.21, "RPBE": 11.11, "ωB97M-V": 12.81}, {"member": "β-ZrF₄(-111)", "note": "[surface] + 4 CH₄ → [vacancy] + Zr(CH₃)₄ + 4 HF.", "r²SCAN+rVV10": 12.75, "HSE06-D3(BJ)": 11.94, "rev-vdW-DF2": 11.84, "RPBE": 10.3, "ωB97M-V": 12.58}, {"member": "β-ZrF₄(100)", "note": "[surface] + 4 CH₄ → [vacancy] + Zr(CH₃)₄ + 4 HF.", "r²SCAN+rVV10": 13.46, "HSE06-D3(BJ)": 12.62, "rev-vdW-DF2": 12.38, "RPBE": 10.42, "ωB97M-V": 13.33}, {"member": "β-ZrF₄(100) with one added ZrF₄ unit", "note": "[surface] + 4 CH₄ → [vacancy] + Zr(CH₃)₄ + 4 HF. It starts from a rebuilt surface, 0.06 eV below the prepared one in r²SCAN+rVV10, in which the Zr atom has 6 F as neighbours. HSE06-D3(BJ), rev-vdW-DF2 and above all RPBE put the prepared surface below the rebuilt one, which shifts their values wherever only one side is rebuilt.", "r²SCAN+rVV10": 12.11, "HSE06-D3(BJ)": 11.06, "rev-vdW-DF2": 11.03, "RPBE": 8.9, "ωB97M-V": 11.95}], "agreement": {"margin": 0.03, "all methods but RPBE": {"on_each_member's_sign": {"agree": 4, "disagree": 0}, "on_each_pair's_order": {"agree": 6, "disagree": 0}}, "all methods": {"on_each_member's_sign": {"agree": 4, "disagree": 0}, "on_each_pair's_order": {"agree": 5, "disagree": 1}}, "HSE06-D3(BJ) against r²SCAN+rVV10": {"on_each_member's_sign": {"agree": 4, "disagree": 0}, "on_each_pair's_order": {"agree": 6, "disagree": 0}, "mean_difference": -0.858, "mean_absolute_difference_as_percent_of_the_mean_size": 6.7, "mean_absolute_difference_in_changes_between_members_as_percent_of_their_mean_size": 23.1}, "rev-vdW-DF2 against r²SCAN+rVV10": {"on_each_member's_sign": {"agree": 4, "disagree": 0}, "on_each_pair's_order": {"agree": 6, "disagree": 0}, "mean_difference": -0.96, "mean_absolute_difference_as_percent_of_the_mean_size": 7.5, "mean_absolute_difference_in_changes_between_members_as_percent_of_their_mean_size": 25.7}, "ωB97M-V against r²SCAN+rVV10": {"on_each_member's_sign": {"agree": 4, "disagree": 0}, "on_each_pair's_order": {"agree": 6, "disagree": 0}, "mean_difference": -0.158, "mean_absolute_difference_as_percent_of_the_mean_size": 1.2, "mean_absolute_difference_in_changes_between_members_as_percent_of_their_mean_size": 3.0}, "RPBE against r²SCAN+rVV10": {"on_each_member's_sign": {"agree": 4, "disagree": 0}, "on_each_pair's_order": {"agree": 5, "disagree": 1}, "mean_difference": -2.64, "mean_absolute_difference_as_percent_of_the_mean_size": 20.6, "mean_absolute_difference_in_changes_between_members_as_percent_of_their_mean_size": 107.7}}}, {"quantity": "the energy to take up the last ligand from another reagent, in eV", "methods_and_checks": ["A model of a step in thermal atomic layer etching. Materials and reagents are varied systematically, so this pair needn't be a known or workable etch. Each value is the energy of its equation's right side less the left, so a large positive one is a very unfavourable step. What isn't in square brackets is a gas. Each gas is the one written molecule, though some would condense or form dimers, as those of Al and Ga do strongly. Plane-wave PAW DFT, with no zero-point terms. Learned potentials proposed the structures, r²SCAN+rVV10 converged them, and any other method is a single point on those. RPBE has no dispersion term, so can put a state that dispersion binds, as it does a large adsorbed molecule, far too high. This sort missed our check against the temperatures at which chlorosilanes and TiCl₄ begin to etch fluoride powders, which tests only an order. Over 17 cases, the energy of an atom's whole removal from one flat face in r²SCAN+rVV10 put 28 of 38 like pairs (74%) in the measured order, where the mark was 75% and chance gives 50%. Those cases rest on seven slabs, and no other ligand or sort of surface was tested. With two or more ligands on the atom, one search alone can miss a far lower form. "], "members": [{"member": "amorphous ZrF₄", "note": "[Zr with 3 CH₃] + Al(CH₃)₃ → [Zr with 4 CH₃] + AlF(CH₃)₂. With 3 CH₃, a form with a ligand on a neighbouring atom may lie lower. With 4 CH₃, a form with a ligand on a neighbouring atom may lie lower. With 4 CH₃, a ligand is mainly bonded to a neighbouring Zr atom. Its own record lists a doubt.", "r²SCAN+rVV10": 0.93, "HSE06-D3(BJ)": 0.89, "rev-vdW-DF2": 0.91, "ωB97M-V": 0.99}, {"member": "β-ZrF₄(-111)", "note": "[Zr with 3 CH₃] + Al(CH₃)₃ → [Zr with 4 CH₃] + AlF(CH₃)₂. With 3 CH₃, a form with a ligand on a neighbouring atom may lie lower. With 3 CH₃, a ligand is mainly bonded to a neighbouring Zr atom. With 4 CH₃, a form with a ligand on a neighbouring atom may lie lower.", "r²SCAN+rVV10": 1.02, "HSE06-D3(BJ)": 0.99, "rev-vdW-DF2": 0.99, "ωB97M-V": 1.08}, {"member": "β-ZrF₄(100)", "note": "[Zr with 3 CH₃] + Al(CH₃)₃ → [Zr with 4 CH₃] + AlF(CH₃)₂. With 3 CH₃, a form with a ligand on a neighbouring atom may lie lower. With 3 CH₃, a ligand is mainly bonded to a neighbouring Zr atom. With 4 CH₃, a form with a ligand on a neighbouring atom may lie lower. With 4 CH₃, 1 CH₃ lies under the surface, and no way there was calculated. So that state's energy isn't that of binding on top.", "r²SCAN+rVV10": 0.84, "HSE06-D3(BJ)": 0.84, "rev-vdW-DF2": 0.83, "RPBE": 1.17, "ωB97M-V": 0.89}, {"member": "β-ZrF₄(100) with one added ZrF₄ unit", "note": "[Zr with 3 CH₃] + Al(CH₃)₃ → [Zr with 4 CH₃] + AlF(CH₃)₂. It starts from a rebuilt surface, 0.06 eV below the prepared one in r²SCAN+rVV10, in which the Zr atom has 6 F as neighbours. HSE06-D3(BJ), rev-vdW-DF2 and above all RPBE put the prepared surface below the rebuilt one, which shifts their values wherever only one side is rebuilt. With 3 CH₃, a form with a ligand on a neighbouring atom may lie lower. With 4 CH₃, a form with a ligand on a neighbouring atom may lie lower. With 4 CH₃, the Zr atom has moved 2.1 Å from its place in the rebuilt surface.", "r²SCAN+rVV10": 0.61, "HSE06-D3(BJ)": 0.74, "rev-vdW-DF2": 0.74, "ωB97M-V": 0.69}]}, {"quantity": "the energy of the whole removal from this site by that reagent, in eV", "methods_and_checks": ["A model of a step in thermal atomic layer etching. Materials and reagents are varied systematically, so this pair needn't be a known or workable etch. Each value is the energy of its equation's right side less the left, so a large positive one is a very unfavourable step. What isn't in square brackets is a gas. Each gas is the one written molecule, though some would condense or form dimers, as those of Al and Ga do strongly. Plane-wave PAW DFT, with no zero-point terms. Learned potentials proposed the structures, r²SCAN+rVV10 converged them, and any other method is a single point on those. RPBE has no dispersion term, so can put a state that dispersion binds, as it does a large adsorbed molecule, far too high. This sort missed our check against the temperatures at which chlorosilanes and TiCl₄ begin to etch fluoride powders, which tests only an order. Over 17 cases, the energy of an atom's whole removal from one flat face in r²SCAN+rVV10 put 28 of 38 like pairs (74%) in the measured order, where the mark was 75% and chance gives 50%. Those cases rest on seven slabs, and no other ligand or sort of surface was tested. With two or more ligands on the atom, one search alone can miss a far lower form. "], "members": [{"member": "amorphous ZrF₄", "note": "[surface] + 4 Al(CH₃)₃ → [vacancy] + Zr(CH₃)₄ + 4 AlF(CH₃)₂. Its own record lists a doubt.", "r²SCAN+rVV10": 4.3, "HSE06-D3(BJ)": 4.1, "rev-vdW-DF2": 3.8, "ωB97M-V": 4.35}, {"member": "β-ZrF₄(-111)", "note": "[surface] + 4 Al(CH₃)₃ → [vacancy] + Zr(CH₃)₄ + 4 AlF(CH₃)₂.", "r²SCAN+rVV10": 4.07, "HSE06-D3(BJ)": 3.78, "rev-vdW-DF2": 3.43, "RPBE": 2.06, "ωB97M-V": 4.12}, {"member": "β-ZrF₄(100)", "note": "[surface] + 4 Al(CH₃)₃ → [vacancy] + Zr(CH₃)₄ + 4 AlF(CH₃)₂.", "r²SCAN+rVV10": 4.78, "HSE06-D3(BJ)": 4.46, "rev-vdW-DF2": 3.97, "RPBE": 2.18, "ωB97M-V": 4.86}, {"member": "β-ZrF₄(100) with one added ZrF₄ unit", "note": "[surface] + 4 Al(CH₃)₃ → [vacancy] + Zr(CH₃)₄ + 4 AlF(CH₃)₂. It starts from a rebuilt surface, 0.06 eV below the prepared one in r²SCAN+rVV10, in which the Zr atom has 6 F as neighbours. HSE06-D3(BJ), rev-vdW-DF2 and above all RPBE put the prepared surface below the rebuilt one, which shifts their values wherever only one side is rebuilt.", "r²SCAN+rVV10": 3.43, "HSE06-D3(BJ)": 2.9, "rev-vdW-DF2": 2.62, "ωB97M-V": 3.49}]}]}